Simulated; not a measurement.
{"formula": "ScHfFeNi", "space_group": "P4mm", "property": "plasma frequency and Fermi velocity", "method": {"name": "r²SCAN", "program": "The DFT code and BoltzTraP2 26.3.1", "known_error": "In our tests on 28 metals, its plasma frequencies missed the measured ones by 13% in the median and were mostly too high, most of all in the magnets Fe and FeSn, at 1.7 and 2.6 times the measured."}, "notes": ["BoltzTraP2 interpolated the bands from 992 irreducible k-points. The sums over the Fermi surface are at 300 K, without spin–orbit coupling, averaged over magnetic domains. The plasma frequency is Drude's, unscreened. All electrons are taken to have one mean free path λ, which isn't calculated. Correlations that make electrons heavier are left out.", "These are the figures of the magnetic order that is given, and can change much with that order.", "The remaining notes are on the crystal's structure and ground state.", "r²SCAN puts the magnetic metals Cr, Fe and Co too low in energy beside many of their compounds, so one that has been made can seem unstable, most of all where that element is among its competing phases.", "A non-collinear magnetic order, of which none was calculated, may be lower.", "r²SCAN can give a metal moments that are too large, or that the real one lacks, and can choose the wrong order."], "caution": "The crystal's structure or ground state is in some doubt; see the notes after the results.", "values": {"plasma_frequency_eV": 3.79, "rms_fermi_velocity_1e5_m_per_s": 4.34, "resistivity_times_mean_free_path_1e-16_ohm_m2": 15.6, "lowest_plasma_frequency_eV": 3.57, "highest_plasma_frequency_eV": 3.9, "resistivity_times_mean_free_path_along_best_axis_1e-16_ohm_m2": 14.7, "resistivity_times_mean_free_path_along_worst_axis_1e-16_ohm_m2": 17.6}, "structure": {"cell": {"a": 3.154, "c": 6.284}, "sites": [["Sc", "1a", 0, 0, 0], ["Hf", "1a", 0, 0, 0.4903], ["Fe", "1b", 0.5, 0.5, 0.2584], ["Ni", "1b", 0.5, 0.5, 0.7383]], "relaxed_in": "r²SCAN", "starting_structure": "a calculated one from the Alexandria database"}, "ground_state": {"method": "r²SCAN", "program": "dft", "energy_above_hull_meV_per_atom": 96, "magnetic_order": "antiferromagnetic"}, "notes_on_the_results": {"notes": ["The plasma frequency is 3.90 eV in the ab plane and 3.57 along c, with a root mean square of 3.79. On their own k-mesh, these sums have 0.46 states per eV and atom at the Fermi level.", "The resistivity times λ is 14.7 × 10⁻¹⁶ Ω m² in the ab plane and 17.6 along c, with a harmonic mean of 15.6.", "The remaining notes are on the crystal's structure and ground state.", "In its magnetic order, a distortion strains the crystal by up to 0.6%, which is averaged out in the structure that is given."]}, "run_times": {"this_property": ["r²SCAN single point with band energies, 10 runs (16 atoms, 864 k-points, spin-polarised): from 1.9 min (bands at 64 k-points) to 4.7 min (bands at 320 k-points) on 16 vCPUs (AMD EPYC), summing to 36 min.", "BoltzTraP2, band interpolation and Boltzmann transport, 4 runs (16 atoms, 22 bands): from 7 s (64 irreducible k-points) to 10 s (992 irreducible k-points) on 4 vCPUs (AMD EPYC), summing to 33 s.", "Together these used 9.7 vCPU-hours."]}}